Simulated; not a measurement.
{"reaction": "Se(NEt2)2 → Se(NHEt)(NEt2) + C2H4", "what": "Loss of an alkene from NEt2 in bis(diethylamido)selenium, in the gas", "ligands": {"NEt2": "diethylamido", "NHEt": "ethylamido"}, "about": "Each species is calculated as one uncharged molecule in vacuum, in its lowest form found, whatever its form in a real solid, liquid or vapour. Molecules are chosen to fill series, and some have never been made.", "series": ["Loss of an alkene from NEt2 in M(NEt2)2, in the gas", "Loss of an alkene from X in SeX2, in the gas"], "method": {"program": "The DFT code, in Gaussian basis sets, with all electrons and scalar relativity (X2C).", "structures": "Shapes, conformers and spins were searched with the learned potential OrbMol-v2. The lowest few of each spin were then relaxed in PBE0-D3(BJ), which also gave the harmonic vibrations. That used x2c-TZVPPall on C and H, and the energies' basis on other atoms.", "energies": "Single points on those structures, each with a search for lower electronic states, in x2c-TZVPPall (quadruple zeta from K on) with added diffuse functions, and with no counterpoise correction. Open shells are unrestricted, and so is a singlet where that lowers it. Each species has the spin that is lowest in ωB97M-V, which is the main method. ωB97M(2) is a double hybrid.", "CCSD(T)": "On restricted Hartree–Fock orbitals, in x2c-TZVPPall, plus MP2's change on going to x2c-QZVPPall with added diffuse functions. Hf to Hg instead have cc-pwCVTZ-PP and cc-pwCVQZ-PP, with core potentials. The valence is correlated, with any shells just under it, and the rest is frozen. It isn't extrapolated to a complete basis.", "thermal_terms": "An ideal gas at 1 bar, of rigid rotors with PBE0-D3(BJ)'s unscaled harmonic vibrations. The entropy of modes under about 100 cm⁻¹ is damped by Grimme's formula. Only one conformer counts, so entropies and free energies of floppy molecules are rough. All the methods share these terms, and the spin–orbit shift.", "charges_and_bond_orders": "Intrinsic charges and spin populations come from the DFT code's own form of intrinsic atomic orbitals, and bond orders are Wiberg–Mayer indices in similar orbitals.", "spin_orbit_coupling": "Only degenerate radicals' first-order lowering is counted, from their PBE0 orbitals, or for a free atom from the DFT code's built-in PBE atom."}, "check_against_measurements": "This kind of step is unchecked, as the check had no such case. On 16 measured enthalpies of reductive elimination (of H2, CH4, SiH4 or a halogen, mostly from groups 13 and 14), ωB97M-V is off by a mean of 11 kJ/mol (3.7%), and passes the marks that were set beforehand.", "check_of_the_search": "Of 139 random reactions that were searched again, with 2.5 times the effort and other random starts, 0 of 263 species and 2 of 32 saddles came out over 4 kJ/mol lower. The largest fall in a barrier was 41 kJ/mol (13%). The reaction enthalpies moved by a mean of 0.1 kJ/mol (0.04%). That leaves out 1 whose repeat hadn't ended.", "products_less_reactants": {"enthalpy_at_298_K_kJ_per_mol": {"ωB97M-V": 78.2, "PBE0-D3(BJ)": 89.2, "r²SCAN-D4": 81.9, "ωB97M(2)": 80.5, "CCSD(T)": 77.3}, "agreement": "The 5 values agree on its sign. They span 12 kJ/mol, or 15% of ωB97M-V's.", "its_parts_kJ_per_mol": {"ωB97M-V electronic energy": 88.2, "spin–orbit shift": 0.0, "PBE0-D3(BJ) zero-point energy": -13.9, "heating to 298 K": 3.9}, "PBE0-D3(BJ)_entropy_at_298_K_J_per_mol_K": 176, "ωB97M-V_Gibbs_energy_at_1_bar_kJ_per_mol": {"298 K": 26, "500 K": -10, "700 K": -45}, "D3(BJ)_dispersion's_part_of_PBE0's_value_kJ_per_mol": 18.2}, "barrier": {"path": "One step, in the reactant's spin, in which a hydrogen moves from the alkyl group's second carbon to the ligand's donor atom, whose bond to that group breaks. No other mechanism was searched, and one may be faster.", "search": "It's the lowest found in 48 tries with the learned potential OrbMol-v2, refined in PBE0-D3(BJ). Only the potential's own saddle, which lies close by, was followed downhill to both sides.", "check_against_measurements": "This kind of step is unchecked, as the check had no such case. A check on 9 measured activation energies (of β-hydride elimination from alkyls of B, Al and Ga, and of the decay of SiH4, Si2H6 and GeH4) missed its marks, as only 5 gave a saddle in PBE0. With ωB97M-V added for such saddles, 9 of the same cases give one, and ωB97M-V is off by a mean of 10 kJ/mol (6.3%), and most on Si2H6, whose saddle lies under its products. Its changes between like molecules are 83% off, and too few are clear for a verdict.", "from_the_separate_reactants_to_the_saddle_without_tunnelling": {"enthalpy_at_298_K_kJ_per_mol": {"ωB97M-V": 271.9, "PBE0-D3(BJ)": 255.0, "r²SCAN-D4": 240.1, "ωB97M(2)": 269.3, "CCSD(T)": 263.3}, "agreement": "The 5 values agree on its sign. They span 32 kJ/mol, or 12% of ωB97M-V's.", "its_parts_kJ_per_mol": {"ωB97M-V electronic energy": 287.5, "spin–orbit shift": 0.0, "PBE0-D3(BJ) zero-point energy": -15.6, "heating to 298 K": 0.0}, "PBE0-D3(BJ)_entropy_at_298_K_J_per_mol_K": 0, "ωB97M-V_Gibbs_energy_at_1_bar_kJ_per_mol": {"298 K": 272, "500 K": 272, "700 K": 271}, "D3(BJ)_dispersion's_part_of_PBE0's_value_kJ_per_mol": -2.7}, "saddle_in_PBE0-D3(BJ)": {"imaginary_wavenumber_cm⁻¹": 1064, "breaking": [{"bond": "C–H", "length_Å": 1.716, "order": 0.27}, {"bond": "N–C", "length_Å": 1.543, "order": 0.87}], "forming": [{"bond": "N–H", "length_Å": 1.145, "order": 0.59}], "moving_hydrogen's_intrinsic_charge_e": 0.27, "centre's_intrinsic_charge_e": 0.35, "atoms_Å": "Se 0.000 0.000 0.000; C 0.199 -2.054 2.515; C 1.427 -1.399 1.924; N 1.169 -0.069 1.380; C 2.386 0.726 1.235; C 2.130 2.197 1.002; H -0.575 -2.206 1.762; H -0.219 -1.436 3.310; H 0.462 -3.028 2.933; H 2.173 -1.265 2.713; H 1.891 -2.052 1.170; H 2.937 0.606 2.172; H 3.029 0.313 0.441; H 1.517 2.612 1.804; H 3.080 2.733 0.977; H 1.615 2.376 0.058; C 3.227 -0.485 -2.417; C 1.906 0.182 -2.359; N 1.188 -0.793 -1.402; C 0.497 -1.862 -2.162; C 0.241 -3.098 -1.334; H 4.073 0.097 -2.063; H 3.451 -1.046 -3.319; H 2.243 -1.190 -1.201; H 1.893 1.157 -1.872; H 1.321 0.242 -3.279; H -0.427 -1.455 -2.578; H 1.157 -2.104 -3.000; H -0.240 -3.862 -1.947; H -0.408 -2.883 -0.485; H 1.180 -3.509 -0.958"}}, "rates": {"method": "Transition-state theory for this one path, with no tunnelling or recrossing. It's capped where the step or its reverse would outrun the collisions of hard spheres 5 Å across. It's the forward rate alone, in the high-pressure limit, so a small molecule at a reactor's pressure can be far slower, and a surface far faster. The rates aren't checked against measurements, and an error of 10 kJ/mol changes one 8-fold at 300 °C. The methods share their entropies, whose error can be tenfold too, and isn't in the spread.", "200 °C": {"log10_of_the_rate_per_s": {"ωB97M-V": -17.0, "PBE0-D3(BJ)": -15.1, "r²SCAN-D4": -13.5, "ωB97M(2)": -16.7, "CCSD(T)": -16.1}, "spread_across_methods_in_powers_of_ten": 3.5, "in_ωB97M-V": {"set_by": "the saddle", "ΔH_kJ_per_mol": 272, "log10_of_the_prefactor_of_exp(−ΔH/RT)_per_s": 13.0}}, "300 °C": {"log10_of_the_rate_per_s": {"ωB97M-V": -11.7, "PBE0-D3(BJ)": -10.1, "r²SCAN-D4": -8.8, "ωB97M(2)": -11.4, "CCSD(T)": -10.9}, "spread_across_methods_in_powers_of_ten": 2.9, "in_ωB97M-V": {"set_by": "the saddle", "ΔH_kJ_per_mol": 272, "log10_of_the_prefactor_of_exp(−ΔH/RT)_per_s": 13.1}}, "400 °C": {"log10_of_the_rate_per_s": {"ωB97M-V": -7.9, "PBE0-D3(BJ)": -6.6, "r²SCAN-D4": -5.5, "ωB97M(2)": -7.7, "CCSD(T)": -7.3}, "spread_across_methods_in_powers_of_ten": 2.5, "in_ωB97M-V": {"set_by": "the saddle", "ΔH_kJ_per_mol": 272, "log10_of_the_prefactor_of_exp(−ΔH/RT)_per_s": 13.2}}}, "species": [{"species": "Se(NEt2)2", "name": "bis(diethylamido)selenium", "formula": "C8H20N2Se", "spin": "singlet", "starts_relaxed": {"by the learned potential": 72, "by DFT, until clearly higher": 2}, "in_PBE0-D3(BJ)": {"bonds_to_the_centre": [{"ligand": "NEt2", "count": 1, "distances_Å": {"Se–N": 1.836}, "bond_order": 0.95, "relaxed_force_constant_N_per_m": 258, "ligand's_intrinsic_charge_e": -0.19}, {"ligand": "NEt2", "count": 1, "distances_Å": {"Se–N": 1.853}, "bond_order": 0.9, "relaxed_force_constant_N_per_m": 245, "ligand's_intrinsic_charge_e": -0.22}], "angles_degrees": {"N–Se–N": [103]}, "centre's_charge_e": {"intrinsic": 0.41, "Bader": 0.69}, "dipole_moment_D": 1.37, "highest_filled_level_eV": -6.14, "orbital_gap_eV": 5.91, "zero_point_energy_kJ_per_mol": 731.3, "entropy_at_298_K_J_per_mol_K": 510, "strongest_harmonic_infrared_bands_[cm⁻¹,km/mol]": [[1398, 58], [2982, 105], [3053, 65], [3130, 112], [3137, 56]], "atoms_Å": "Se 0.000 0.000 0.000; C -0.662 -2.073 2.408; C 0.764 -1.736 2.031; N 0.928 -0.372 1.541; C 2.319 0.064 1.549; C 2.462 1.570 1.511; H -1.328 -2.027 1.546; H -1.035 -1.373 3.157; H -0.708 -3.082 2.822; H 1.393 -1.819 2.923; H 1.156 -2.467 1.309; H 2.754 -0.309 2.482; H 2.890 -0.401 0.734; H 1.967 2.022 2.372; H 3.517 1.848 1.529; H 2.015 1.989 0.609; C 2.652 0.112 -2.059; C 1.367 -0.612 -2.387; N 0.723 -1.197 -1.217; C -0.138 -2.331 -1.523; C -1.364 -2.024 -2.368; H 2.468 0.940 -1.374; H 3.099 0.520 -2.968; H 3.369 -0.566 -1.594; H 0.698 0.061 -2.943; H 1.587 -1.445 -3.065; H 0.483 -3.078 -2.032; H -0.449 -2.778 -0.577; H -1.948 -2.930 -2.543; H -1.089 -1.612 -3.341; H -2.007 -1.301 -1.860"}}, {"species": "Se(NHEt)(NEt2)", "name": "(diethylamido)(ethylamido)selenium", "formula": "C6H16N2Se", "spin": "singlet", "starts_relaxed": {"by the learned potential": 52, "by DFT, until clearly higher": 3}, "in_PBE0-D3(BJ)": {"bonds_to_the_centre": [{"ligand": "NHEt", "count": 1, "distances_Å": {"Se–N": 1.827}, "bond_order": 0.95, "relaxed_force_constant_N_per_m": 274, "ligand's_intrinsic_charge_e": -0.22}, {"ligand": "NEt2", "count": 1, "distances_Å": {"Se–N": 1.835}, "bond_order": 0.93, "relaxed_force_constant_N_per_m": 263, "ligand's_intrinsic_charge_e": -0.22}], "angles_degrees": {"N–Se–N": [108]}, "centre's_charge_e": {"intrinsic": 0.43, "Bader": 0.73}, "dipole_moment_D": 2.17, "highest_filled_level_eV": -6.18, "orbital_gap_eV": 5.85, "zero_point_energy_kJ_per_mol": 583.3, "entropy_at_298_K_J_per_mol_K": 467, "strongest_harmonic_infrared_bands_[cm⁻¹,km/mol]": [[569, 139], [2996, 54], [3049, 69], [3121, 60], [3134, 87]], "atoms_Å": "Se 0.000 0.000 0.000; C 1.901 3.487 -1.225; C 1.411 2.060 -1.367; N 0.987 1.535 -0.081; H 2.763 3.541 -0.555; H 1.116 4.125 -0.817; H 2.210 3.887 -2.193; H 2.196 1.446 -1.830; H 0.546 2.020 -2.033; H 1.722 1.555 0.612; C 1.925 -2.224 1.507; C 2.220 -1.698 0.119; N 1.021 -1.383 -0.643; C 1.211 -1.443 -2.087; C 1.191 -2.870 -2.605; H 2.855 -2.456 2.030; H 1.376 -1.489 2.097; H 1.321 -3.130 1.450; H 2.892 -0.827 0.177; H 2.768 -2.461 -0.442; H 0.402 -0.878 -2.552; H 2.151 -0.952 -2.381; H 1.987 -3.476 -2.168; H 1.327 -2.882 -3.689; H 0.238 -3.345 -2.369"}}, {"species": "C2H4", "name": "ethylene", "formula": "C2H4", "smiles": "C=C", "spin": "singlet"}], "run_times": ["search over shapes, conformers and spins, with the learned potential OrbMol-v2, 3 runs (6 to 31 atoms): 14 to 566 s each on 4 vCPUs (AMD EPYC, Intel Xeon).", "PBE0-D3(BJ) relaxations and vibrations, in the DFT code (31 atoms): 324 s on 16 vCPUs (AMD EPYC).", "single points in four functionals, with PBE0's charges and bond orders, in the DFT code, 2 runs (31 atoms): 144 to 154 s each on 16 vCPUs (AMD EPYC).", "PBE0-D3(BJ) relaxations and vibrations, in the DFT code (25 atoms): 332 s on 8 vCPUs (AMD EPYC).", "single points in four functionals, with PBE0's charges and bond orders, in the DFT code (25 atoms): 166 s on 8 vCPUs (AMD EPYC).", "PBE0-D3(BJ) relaxations and vibrations, in the DFT code (6 atoms): 10 s on 4 vCPUs (AMD EPYC).", "single points in four functionals, with PBE0's charges and bond orders, in the DFT code (6 atoms): 17 s on 4 vCPUs (AMD EPYC).", "CCSD(T) in a triple-zeta basis, and MP2 in a quadruple-zeta one, in the DFT code, 3 runs (25 to 31 atoms): 28 to 56 s each on one H200.", "CCSD(T) in a triple-zeta basis, and MP2 in a quadruple-zeta one, in the DFT code (6 atoms): 5 s on 4 vCPUs (AMD EPYC).", "search for the saddle point, with the learned potential OrbMol-v2 (31 atoms): 1,224 s on 4 vCPUs (AMD EPYC).", "PBE0-D3(BJ) saddle search and vibrations, in the DFT code (31 atoms): 197 s on 16 vCPUs (AMD EPYC)."]}